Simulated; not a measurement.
{"formula": "Be2Si2As3P", "space_group": "C2", "property": "point defect", "of": {"defect": "Li on Be's site"}, "method": {"name": "DD-RSH-CAM supercell at one k-point, with the atoms held where r²SCAN left them after a search in PBEsol, and corrected for its size", "program": "VASP 6.6.1, with our DFT code for the band gap and the permittivities, and pydefect 0.10.1 for the correction", "known_error": "Four deep acceptors' levels were 0.4 to 1.2 eV deeper than measured."}, "notes": ["Charges from +1 to −1 were calculated, in a supercell of 48 atoms whose images lie 9.9 Å apart. There, at one mean-value k-point, away from Γ, VASP relaxed eight defect structures with PBEsol, and then, with r²SCAN, the best at each charge that the defect held. A relaxation stops, often at its first step in the second functional, once it is predicted to gain under 4 meV more in the first or 8 meV in the second, and that gain is counted. One that runs out of steps may have up to 50 meV left. The size correction (after Kumagai and Oba) uses a static permittivity of 10.3 to 10.7 by axis.", "Only the nearest neighbours are listed, so longer bonds may be left out.", "A shallow level's depth isn't the hybrid's own, since the model takes its mass and permittivity from the study in r²SCAN.", "The remaining notes are on the crystal's structure and ground state.", "The gap in r²SCAN is typically 20 to 30% too narrow, by our tests."], "caution": "Some of these results are doubtful; see the notes after them.", "values": {"host_band_gap_eV": 1.65, "stable_charges": [0, -1], "transition_levels": [{"charges": "0/-1", "above_valence_band_eV": 0.05, "below_conduction_band_eV": 1.6, "kind": "shallow acceptor"}]}, "structure": {"cell": {"a": 11.766, "b": 5.283, "c": 5.275, "beta": 116.52}, "sites": [["Be", "4c", 0.1219, 0, 0.8638], ["Si", "4c", 0.1232, 0.5138, 0.379], ["As", "2a", 0, 0.2419, 0], ["As", "4c", 0.25, 0.2577, 0.7682], ["P", "2b", 0, 0.7697, 0.5]], "relaxed_in": "r²SCAN", "starting_structure": "a calculated one from the Open Quantum Materials Database"}, "ground_state": {"method": "r²SCAN", "program": "our DFT code", "energy_above_hull_meV_per_atom": 4, "magnetic_order": "none"}, "notes_on_the_results": {"notes": ["VASP then ran DD-RSH-CAM on two of the defect's structures and on the perfect cell, with the atoms held. Those are the states that were stable in r²SCAN or might become so, and the hybrid hasn't tested any other charge. The valence-band top is the perfect cell's highest level, moved by r²SCAN's step from its k-point to the true top, and the gap of 1.7 eV is DD-RSH-CAM's by our DFT code. DD-RSH-CAM's share of exact exchange falls from 100% at short range to 11% at long range, which is the inverse of the crystal's electronic permittivity, and is half way between at 0.4 Å.", "As the Fermi level rises through the gap, the defect's charge goes from 0 to −1. (0/−1) is shallow: no deeper state of its hole was found, and a hydrogen-like model with a calculated band mass of 0.37 free-electron masses binds it by roughly 0.047 eV. No positive state was found to be stable in the gap.", "Counting from the valence-band top, the study from r²SCAN's energies, in HSE06's gap of 1.6 eV, has (0/−1) shallow, about 0.047 eV from the valence-band top by a hydrogen-like model.", "At a charge of −1, it has 1 P at 2.32 Å and 3 As at 2.37 Å, where Be had 1 P at 2.18 Å and 3 As at 2.25 Å.", "In DD-RSH-CAM some of the charge is in a band at a charge of 0, so that state is left out.", "These further numbers aren't settled. A state at a charge of 0 isn't counted, since some of the charge is in a band. If it is counted, then by DD-RSH-CAM's own states, at 0 and −1, (0/−1) lies 0.38 eV above the valence-band top. The energy of so spread a hole depends on the cell. At its one k-point, the perfect crystal's highest filled level lies 0.12 eV below the valence-band top, and the hole gains up to 0.21 eV by exchange with itself."]}, "run_times": {"this_property": ["Our DFT code, r²SCAN DFPT permittivity and Born charges with their ground state (8 atoms, 147 k-points, 9×9×9 k-mesh for the density and further k-points of its own for the field's response): 72 s on 16 vCPUs (AMD EPYC).", "Our DFT code, RPA@r²SCAN dielectric matrix at one q-point with its ground state (8 atoms, 6 k-points, 1,317 empty bands, 150 eV screening cutoff): 24 s on 16 vCPUs (AMD EPYC).", "Our DFT code, DD-RSH-CAM single point (8 atoms, 5×5×5 k-mesh): 69 s on 16 vCPUs (AMD EPYC).", "Our DFT code, DD-RSH-CAM's screened stand-in single point with band energies (8 atoms, 5×5×5 k-mesh, bands at 1 k-point): 81 s on 16 vCPUs (AMD EPYC).", "Our DFT code, r²SCAN single point (8 atoms, 60 k-points): 9 s on 4 vCPUs (AMD EPYC).", "Our DFT code, HSE06 single point with band energies, 2 runs (8 atoms, 5×5×5 k-mesh, bands at 1 k-point): 63 to 67 s each on 16 vCPUs (AMD EPYC).", "Our DFT code, r²SCAN single point with band energies (8 atoms, 128 k-points, bands at 4 k-points): 13 s on 4 vCPUs (AMD EPYC).", "Our DFT code, r²SCAN DFPT Γ-point phonons, permittivity and Born charges with their ground state (8 atoms, 147 k-points, 9×9×9 k-mesh for the density and further k-points of its own for the field's response): 96 s on 16 vCPUs (AMD EPYC).", "pydefect, finite-size charge corrections, 8 runs: 2 s each on 4 vCPUs, summing to 16 s.", "Its runs, timed or not, include those on the perfect crystal, and the semilocal search for the defect's structures."]}}